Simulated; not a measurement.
{"formula": "TaPdAl2", "space_group": "P4/mmm", "property": "orbital make-up of the electronic states", "method": {"name": "r²SCAN, with Löwdin's projections of the states", "program": "our DFT code", "known_error": "In our tests on 61 crystals, our DFT code and VASP agreed within 0.05 eV on a centre and 1 point on a share nine times in ten, but another choice of orbitals often changes a share by 10 to 60% of itself, and typically moves a centre by 0.1 eV, or by 0.3 for an early metal's d and 0.7 for a metal's p."}, "notes": ["Our DFT code projects the states on free atoms' orbitals, made orthogonal by Löwdin's method, and our own script averages over energy, so counts and shares are approximate.", "A shell's centre is the mean energy of the middle 80% of its filled states, over all its element's atoms, and its marks are the means around their 10% and 90% points. Its count includes its share of the bonds, so a formally empty shell has one too.", "Energies are from the Fermi level, and states are counted down to −12 eV, or −17 for Ta 5d and Al 3p. A shell may have gaps between its marks, so its centre is a mean and needn't be a level. Weight in a distant band can pull a mark far out, and the centre too.", "Densities of states are of both spins, and are converged to about 5%, except beside narrow peaks and in dips. Those at the Fermi level are averaged over about 0.1 eV, so beside a steep edge they take in its tail.", "The rest of the states lies in shells that aren't named, such as most elements' outer s, or in no orbital, as between the atoms. Most metals' empty p shells aren't projected on, so their neighbours' counts and shares take in part of that weight.", "These states are calculated without spin–orbit coupling, which would split Ta 5d."], "structure": {"cell": {"a": 2.883, "c": 7.381}, "sites": [["Ta", "1a", 0, 0, 0], ["Pd", "1b", 0, 0, 0.5], ["Al", "2h", 0.5, 0.5, 0.274]], "relaxed_in": "r²SCAN", "starting_structure": "a calculated one from the Alexandria database"}, "values": {"filled_shells": {"Ta 5d": {"electrons_per_atom": 4.2, "centre_eV": -2.42, "lower_mark_eV": -5.2, "upper_mark_eV": -0.5}, "Pd 4d": {"electrons_per_atom": 9.4, "centre_eV": -4.18, "lower_mark_eV": -6.2, "upper_mark_eV": -2.2}, "Al 3p": {"electrons_per_atom": 2.2, "centre_eV": -4.06, "lower_mark_eV": -7.8, "upper_mark_eV": -1.1}}, "states_at_the_fermi_level_per_eV_per_atom": 0.37, "mean_states_per_eV_per_atom_in_ranges_from_the_fermi_level": {"−1.5 to 0 eV": 0.39, "−0.3 to 0 eV": 0.43, "0 to 0.3 eV": 0.31, "0 to 1.5 eV": 0.35}, "shares_at_the_fermi_level_percent": {"Ta 5d": 54, "Al 3p": 26, "Pd 4d": 11, "the rest": 9}, "states_at_the_fermi_level_per_eV_per_atom_of_its_element": {"Ta 5d": 0.79, "Pd 4d": 0.16, "Al 3p": 0.19}}, "ground_state": {"method": "r²SCAN", "program": "our DFT code", "energy_above_hull_meV_per_atom": 66, "magnetic_order": "none"}, "notes_on_the_results": {"notes": ["Within 1.5 eV of the Fermi level the density of states, per eV and atom and averaged over about 0.1 eV, is highest (0.61) at the upper end of that range. Within 1.5 eV of the Fermi level it is lowest (0.25) at +0.75 eV."]}, "run_times": {"this_property": ["Our DFT code, r²SCAN single point with density of states (4 atoms, 720 k-points, 4,761-point k-mesh for the density of states): 7 s on 4 vCPUs (AMD EPYC)."]}}